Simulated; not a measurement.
{"material": "amorphous SiO₂/largely crystalline HfO₂ with an oxide layer of 75% Ta and 25% Y", "family": "dipole layers between amorphous silica and largely crystalline hafnia", "design": {"dopant": "Ta", "codopant": "Y", "share": 25}, "added_cations_1e14_per_cm2": {"Ta": 5.44, "Y": 1.81}, "method": "Learned potentials made this structure. NEP89 quenched the two films, and PET-MAD relaxed them, and then, with every mass set to 25 u, melted the middle of the stack at 5000 K, held it at 3200 K for 4.5 ps, cooled it to 1400 K in 9 ps and then to 100 K, and relaxed it. r²SCAN at 500 eV (PAW, Γ point, dipole correction) then relaxed it for up to 12 steps, towards 0.12 eV/Å. Atoms tagged 0 stayed where the potentials put them, and those tagged 2 moved as one body. The undoped stacks' and crystalline oxides' values were calculated beforehand in the DFT code, with the same PAW files. A threshold shift is the vacuum step of a blank, which is the same stack with a layer of HfO₂, less this stack's.", "check_against_measurements": "This method missed its check: for six elements, differences between mean shifts were 0.32 V off, where 0.25 was allowed and predicting no change gives 0.44. That supports a large change's direction, and not its size. The other quantities are unchecked. Measured with Y alone, in other stacks: −0.14 V for 0.1 nm of its oxide, and −0.22 V for 0.7 nm (Zheng et al., IEEE Transactions on Electron Devices, 2022).", "limits": "There is no silicon channel, gate metal or fixed charge, and the layer was put at the interface by hand. The potentials have no explicit long-range electrostatics. PET-MAD's energies favour large dipoles more than r²SCAN's do, so it probably exaggerates differences between layers. The slab's free faces can set its gap. The melt's height is fixed by an assumed volume for each oxide, which the added thickness mostly repeats.", "note": "This is one small glass. Its step scatters from glass to glass by 0.6 to 1.2 V, depending on the layer, so only the mean of many is a prediction. A state's shares are as the DFT code divides it among the atoms, and another division would give other shares.", "zero_of_the_shifts": "The blank only adds HfO₂ to HfO₂, which should shift nothing, yet its vacuum step lies 0.26 ± 0.05 V from that of the stack with no layer, for an unknown cause. So the zero of these shifts is unsure by about that much, and those from the blank were mostly more negative than the measured ones. This layer's mean shift is negative from the blank and positive from the stack with no layer, so the calculation doesn't show which way it moves a threshold.", "threshold_shift_of_all_cells_V": {"mean": -0.207, "standard_error": 0.069, "cells": 126, "mean_from_the_stack_with_no_layer": 0.056}, "r2SCAN": {"vacuum_step_hafnia_less_silica_eV": -1.723, "slab_gap_eV": 3.595, "highest_filled_state_shares": {"Si": 0.02, "O": 0.95, "Hf": 0.0, "Ta": 0.02, "Y": 0.01}, "lowest_empty_state_shares": {"Si": 0.0, "O": 0.45, "Hf": 0.54, "Ta": 0.0, "Y": 0.0}, "threshold_shift_V": -0.369, "largest_force_left_eV_per_angstrom": 0.105, "dopants": {"Ta": {"effective_coordination_number": 4.96, "oxygen_bond_angstrom": 1.935, "share_of_its_oxygens_on_Si": 0.31, "share_of_its_oxygens_on_Hf": 0.5}, "Y": {"effective_coordination_number": 4.99, "oxygen_bond_angstrom": 2.261, "share_of_its_oxygens_on_Si": 0.36, "share_of_its_oxygens_on_Hf": 0.45}}, "Si_O_Si_bridges": 42, "oxygens_on_one_Si": 12, "O_O_bonds": 0}, "structure_from_the_learned_potentials": {"cell_angstrom": [10.5, 10.5, 30.0], "elements": "Si O Si Si Si O O O O Si O O Si O O O O O Si O O Si O O Si Si O Si O Si O O O O Si O O Si O Si O O O Si Si O Si Si Si O Si O O O Si O O O O O O O O Si O O O O O Si O O O Hf Hf Hf Hf Hf Hf O Hf O Hf O O O O O Hf Hf O O O O Hf O O O Hf O O O O O Hf O O O O Hf Hf Hf Hf O O O O O O O O Hf O Hf O O O Hf O O O O Hf O O O O Hf O Hf O O Hf O Ta O O O Ta Ta O O O O O O O O Ta O O O Y O Ta O O Y Ta O", "tags": "11110110001110111110001100100110001001000111100100111100011001000011011112122121111121212221122221111212121121221211221111211221112211222222122211111111111111111111111111", "positions_angstrom": [[6.037, 9.32, 11.266], [9.176, 8.986, 14.29], [7.197, 5.833, 13.46], [2.692, 7.915, 9.502], [8.864, 7.868, 6.564], [0.379, 2.754, 12.443], [2.188, 7.536, 10.971], [5.533, 2.681, 6.901], [7.373, 4.471, 6.261], [2.384, 2.802, 9.117], [3.663, 6.776, 19.127], [9.247, 3.856, 10.518], [4.697, 5.034, 12.108], [10.433, 10.126, 8.792], [5.367, 0.154, 10.648], [8.692, 1.026, 10.076], [9.136, 8.054, 10.597], [3.259, 1.644, 9.896], [7.912, 7.512, 9.63], [9.747, 3.645, 5.613], [7.304, 3.575, 8.706], [9.928, 2.061, 5.993], [5.68, 6.103, 12.883], [3.131, 8.186, 14.057], [4.35, 5.27, 9.021], [6.373, 3.944, 7.412], [3.308, 9.411, 9.552], [0.784, 9.171, 7.78], [3.167, 4.187, 8.902], [1.741, 6.35, 11.951], [0.794, 5.201, 11.365], [6.188, 0.344, 5.883], [8.029, 0.079, 7.728], [1.421, 7.861, 8.466], [0.24, 3.674, 11.163], [2.064, 2.247, 7.654], [4.922, 0.519, 8.235], [6.727, 2.997, 13.188], [10.311, 8.581, 6.643], [8.949, 4.845, 6.394], [3.718, 6.763, 9.101], [2.573, 10.375, 12.595], [4.458, 10.418, 14.43], [8.507, 4.531, 9.273], [4.136, 0.314, 9.612], [1.906, 10.106, 7.097], [2.13, 1.106, 6.52], [8.424, 0.641, 11.645], [5.07, 1.144, 6.735], [5.334, 5.141, 7.753], [3.755, 9.54, 13.258], [1.895, 5.782, 17.182], [7.589, 1.848, 12.367], [7.832, 5.912, 9.804], [7.746, 10.481, 6.122], [3.649, 1.097, 5.937], [9.071, 6.394, 5.889], [4.992, 5.047, 10.505], [5.258, 3.548, 12.598], [9.815, 1.931, 7.622], [0.899, 1.515, 5.522], [4.929, 8.827, 12.331], [9.45, 4.824, 7.951], [9.256, 0.728, 8.561], [8.181, 7.773, 8.049], [7.981, 8.925, 5.683], [3.136, 5.547, 12.409], [6.469, 2.523, 14.715], [8.751, 1.072, 5.405], [2.35, 8.591, 15.488], [6.52, 8.192, 10.176], [1.044, 3.019, 9.919], [2.118, 9.284, 20.359], [7.051, 9.116, 24.166], [4.934, 7.054, 15.608], [8.801, 6.532, 23.067], [5.298, 1.28, 23.064], [2.042, 5.502, 19.174], [5.299, 6.529, 23.068], [6.976, 5.922, 15.066], [5.32, 5.487, 19.02], [9.89, 2.038, 18.422], [6.884, 2.648, 20.471], [2.748, 2.225, 15.172], [1.798, 10.41, 24.535], [5.681, 4.128, 20.362], [0.054, 5.123, 22.588], [7.091, 1.847, 18.583], [0.05, 9.118, 24.166], [1.799, 6.53, 23.071], [0.046, 10.372, 22.582], [1.644, 1.614, 20.877], [3.285, 0.488, 17.846], [3.547, 10.367, 22.58], [0.05, 3.866, 24.168], [7.05, 2.393, 22.776], [1.797, 2.716, 24.592], [5.501, 7.023, 20.922], [8.613, 0.319, 18.771], [4.866, 9.444, 20.333], [10.159, 9.766, 19.366], [8.801, 7.967, 24.594], [9.524, 5.022, 17.82], [5.299, 10.408, 24.537], [6.618, 8.788, 20.902], [0.05, 7.648, 22.776], [7.676, 4.335, 13.097], [8.217, 6.97, 12.902], [8.797, 10.409, 24.541], [3.558, 7.96, 20.659], [8.801, 1.28, 23.066], [3.55, 9.116, 24.165], [0.296, 8.328, 20.442], [1.799, 7.97, 24.595], [5.389, 1.415, 20.98], [0.572, 7.322, 12.764], [7.051, 10.366, 22.581], [3.549, 7.642, 22.779], [4.511, 2.578, 16.753], [8.985, 7.182, 20.945], [8.727, 1.267, 20.829], [7.582, 5.376, 16.968], [0.049, 2.4, 22.774], [3.091, 3.949, 16.462], [0.306, 6.93, 18.875], [7.05, 7.643, 22.777], [8.796, 5.158, 24.538], [9.225, 5.51, 19.81], [8.688, 3.775, 20.615], [1.367, 3.322, 17.293], [5.3, 2.716, 24.591], [3.546, 5.115, 22.585], [10.427, 2.491, 20.365], [3.963, 5.349, 15.39], [7.047, 5.117, 22.583], [3.548, 2.393, 22.777], [5.297, 5.158, 24.54], [3.548, 3.865, 24.168], [8.801, 2.717, 24.594], [1.797, 1.282, 23.063], [1.814, 6.738, 20.956], [5.3, 7.967, 24.591], [7.05, 3.864, 24.166], [1.799, 5.159, 24.547], [0.177, 6.356, 16.688], [0.934, 7.803, 15.7], [2.077, 10.183, 15.501], [6.092, 4.154, 17.531], [9.503, 8.33, 12.459], [3.786, 0.786, 16.068], [5.829, 6.649, 17.294], [6.418, 8.549, 15.248], [10.326, 1.845, 15.374], [8.167, 3.374, 16.461], [8.808, 7.277, 16.661], [3.565, 4.344, 18.53], [7.464, 9.796, 11.922], [7.439, 5.839, 19.011], [6.423, 2.334, 16.675], [9.788, 10.39, 12.249], [3.517, 8.145, 16.513], [7.478, 9.28, 19.317], [1.207, 1.208, 13.702], [0.602, 4.334, 19.947], [10.132, 3.06, 16.668], [10.405, 4.922, 15.56], [5.767, 0.586, 16.538], [3.448, 0.69, 19.977], [8.122, 8.84, 15.786], [8.455, 10.35, 16.814]]}, "structure_after_r2SCAN": {"cell_angstrom": [10.5, 10.5, 30.0], "elements": "Si O Si Si Si O O O O Si O O Si O O O O O Si O O Si O O Si Si O Si O Si O O O O Si O O Si O Si O O O Si Si O Si Si Si O Si O O O Si O O O O O O O O Si O O O O O Si O O O Hf Hf Hf Hf Hf Hf O Hf O Hf O O O O O Hf Hf O O O O Hf O O O Hf O O O O O Hf O O O O Hf Hf Hf Hf O O O O O O O O Hf O Hf O O O Hf O O O O Hf O O O O Hf O Hf O O Hf O Ta O O O Ta Ta O O O O O O O O Ta O O O Y O Ta O O Y Ta O", "tags": "11110110001110111110001100100110001001000111100100111100011001000011011112122121111121212221122221111212121121221211221111211221112211222222122211111111111111111111111111", "positions_angstrom": [[6.046, 9.309, 11.22], [9.178, 8.943, 14.233], [7.22, 5.808, 13.36], [2.696, 7.918, 9.492], [8.864, 7.868, 6.564], [0.384, 2.754, 12.42], [2.199, 7.535, 10.963], [5.533, 2.681, 6.901], [7.373, 4.471, 6.261], [2.384, 2.802, 9.117], [3.701, 6.684, 18.962], [9.248, 3.855, 10.508], [4.696, 5.017, 12.076], [10.433, 10.126, 8.792], [5.366, 0.159, 10.649], [8.691, 1.031, 10.064], [9.152, 8.06, 10.55], [3.26, 1.648, 9.898], [7.916, 7.504, 9.614], [9.747, 3.645, 5.613], [7.304, 3.575, 8.706], [9.928, 2.061, 5.993], [5.683, 6.089, 12.845], [3.137, 8.127, 13.955], [4.35, 5.27, 9.021], [6.373, 3.944, 7.412], [3.312, 9.412, 9.54], [0.784, 9.171, 7.78], [3.167, 4.187, 8.902], [1.751, 6.341, 11.93], [0.8, 5.2, 11.338], [6.188, 0.344, 5.883], [8.029, 0.079, 7.728], [1.421, 7.861, 8.466], [0.24, 3.678, 11.144], [2.064, 2.247, 7.654], [4.922, 0.519, 8.235], [6.716, 2.978, 13.108], [10.311, 8.581, 6.643], [8.949, 4.845, 6.394], [3.718, 6.763, 9.101], [2.604, 10.324, 12.479], [4.479, 10.355, 14.326], [8.506, 4.531, 9.268], [4.134, 0.317, 9.611], [1.906, 10.106, 7.097], [2.13, 1.106, 6.52], [8.426, 0.619, 11.619], [5.07, 1.144, 6.735], [5.334, 5.141, 7.753], [3.765, 9.478, 13.16], [1.94, 5.695, 17.017], [7.579, 1.816, 12.328], [7.827, 5.908, 9.804], [7.746, 10.481, 6.122], [3.649, 1.097, 5.937], [9.071, 6.394, 5.889], [5.017, 5.046, 10.484], [5.239, 3.522, 12.546], [9.815, 1.931, 7.622], [0.899, 1.515, 5.522], [4.941, 8.759, 12.253], [9.45, 4.824, 7.951], [9.256, 0.728, 8.561], [8.181, 7.773, 8.049], [7.981, 8.925, 5.683], [3.139, 5.519, 12.372], [6.463, 2.514, 14.634], [8.751, 1.072, 5.405], [2.379, 8.538, 15.391], [6.525, 8.198, 10.124], [1.039, 3.018, 9.907], [2.174, 9.16, 20.202], [7.103, 8.98, 24.012], [4.975, 7.005, 15.504], [8.853, 6.396, 22.913], [5.35, 1.144, 22.91], [2.087, 5.403, 19.004], [5.35, 6.394, 22.914], [7.045, 5.88, 14.966], [5.361, 5.398, 18.876], [9.953, 1.949, 18.305], [6.932, 2.548, 20.347], [2.798, 2.171, 15.036], [1.849, 10.275, 24.381], [5.736, 4.019, 20.198], [0.106, 4.987, 22.434], [7.143, 1.77, 18.465], [0.102, 8.983, 24.012], [1.85, 6.394, 22.917], [0.098, 10.237, 22.428], [1.699, 1.493, 20.737], [3.316, 0.372, 17.726], [3.599, 10.232, 22.426], [0.102, 3.73, 24.014], [7.102, 2.257, 22.622], [1.849, 2.581, 24.438], [5.546, 6.881, 20.765], [8.675, 0.241, 18.644], [4.94, 9.314, 20.215], [10.201, 9.648, 19.217], [8.852, 7.832, 24.44], [9.578, 4.928, 17.691], [5.35, 10.273, 24.383], [6.686, 8.646, 20.746], [0.102, 7.513, 22.622], [7.668, 4.308, 12.977], [8.237, 6.938, 12.802], [8.849, 10.273, 24.387], [3.61, 7.838, 20.51], [8.852, 1.145, 22.912], [3.602, 8.98, 24.011], [0.354, 8.22, 20.282], [1.851, 7.834, 24.441], [5.436, 1.307, 20.834], [0.586, 7.303, 12.747], [7.103, 10.23, 22.427], [3.6, 7.506, 22.625], [4.53, 2.487, 16.676], [9.033, 7.075, 20.795], [8.785, 1.155, 20.686], [7.637, 5.296, 16.837], [0.101, 2.265, 22.62], [3.141, 3.877, 16.308], [0.36, 6.834, 18.718], [7.102, 7.507, 22.623], [8.848, 5.023, 24.384], [9.27, 5.396, 19.666], [8.743, 3.673, 20.489], [1.416, 3.265, 17.16], [5.351, 2.581, 24.437], [3.597, 4.98, 22.431], [10.49, 2.4, 20.249], [4.039, 5.287, 15.27], [7.099, 4.981, 22.429], [3.6, 2.258, 22.623], [5.349, 5.022, 24.386], [3.6, 3.729, 24.014], [8.853, 2.581, 24.44], [1.848, 1.146, 22.909], [1.87, 6.616, 20.804], [5.352, 7.832, 24.437], [7.101, 3.729, 24.012], [1.851, 5.024, 24.393], [0.217, 6.291, 16.56], [0.966, 7.754, 15.597], [2.103, 10.129, 15.39], [6.12, 4.092, 17.375], [9.526, 8.311, 12.406], [3.822, 0.722, 15.966], [5.88, 6.586, 17.179], [6.441, 8.491, 15.141], [10.38, 1.778, 15.267], [8.212, 3.286, 16.364], [8.847, 7.212, 16.579], [3.611, 4.263, 18.377], [7.47, 9.774, 11.888], [7.491, 5.731, 18.876], [6.452, 2.269, 16.577], [9.795, 10.375, 12.212], [3.551, 8.092, 16.408], [7.526, 9.202, 19.175], [1.247, 1.161, 13.588], [0.663, 4.225, 19.802], [10.177, 2.988, 16.562], [10.422, 4.854, 15.435], [5.794, 0.516, 16.416], [3.503, 0.562, 19.848], [8.13, 8.771, 15.723], [8.472, 10.314, 16.698]]}, "run_times": ["melt and quench of 2 cells with the learned potential PET-MAD, 64 runs (170 atoms): 2,291 to 6,774 s each on 4 vCPUs (AMD EPYC, Intel Xeon).", "r²SCAN relaxation, 128 runs (170 atoms): 118 to 1,296 s each on 16 vCPUs (AMD EPYC, Intel Xeon).", "HSE06 single point, 4 runs (170 atoms): 442 to 1,157 s each on 16 vCPUs (AMD EPYC)."]}